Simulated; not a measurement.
{"formula": "MoTe2", "space_group": "P6_3/mmc", "property": "band gap's change with temperature", "method": {"name": "the non-adiabatic theory of Allen, Heine and Cardona, with r²SCAN's electrons and harmonic phonons from displaced atoms in a supercell", "program": "VASP 6.6.1, with our DFT code for the Born charges and the electronic permittivity; UPET 0.3.1 for the learned potentials; phonopy 4.13.0 to test the phonons; and our own scripts for the force constants, the longest polar waves and Fröhlich's estimate", "known_error": "In our tests on tetrahedral group IV, III–V and II–VI semiconductors, 12 slopes near 300 K were typically 12% off measurement, mostly too gentle, and 15 zero-point shifts 40% off (most against the values in Miglio et al., arXiv:2011.12765), mostly too large in size, but other crystals may err far more: in LiH the method missed nearly all of the gap's measured fall from 0 to 300 K."}, "notes": ["Each shift, and each change of the cell, is from the static crystal, whose atoms are at rest. A band edge's shift is positive upward in energy. The edges' wave vectors are the ground state's, and a real or warm crystal may order its valleys otherwise. Excitons, spin–orbit coupling and the phonons' anharmonicity are left out.", "The phonons were calculated in one supercell, of 54 atoms and with one wave vector for its electrons, and interpolated to a mesh of 30×30×6, with a correction for longer polar waves.", "With Te, spin–orbit coupling can change an edge and its shift.", "The vibrations are calculated without rVV10, in the cell that was relaxed with it.", "In our tests on layered HfS₂ and MoSe₂, the gap's fall from 0 to 300 K at a fixed lattice was a fifth and a half of the measured one (PMC9502516 and PMC8978178), and the expansion made both misses larger.", "Fröhlich's binding, αħω, is what the field of the polar phonons alone would give a carrier at its band edge, and is only for comparison. Its mass is the square of the mean of √m over directions and over the edge's bands, a polar phonon's energy from the edge.", "A band edge's k is in the reciprocal vectors of the cell that is given.", "The remaining notes are on the crystal's structure and ground state.", "Without spin–orbit coupling, a narrow gap in r²SCAN+rVV10 of a compound of Sb, Te, Hg or Tl can be too wide as well as too narrow."], "caution": "Some of these results are doubtful; see the notes after them.", "values": {"slope_at_300_K_meV_per_K": null, "zero_point_shift_meV": null, "shift_at_300_K_meV": null, "change_from_0_to_300_K_meV": null, "band_gap_at_300_K_in_r²SCAN+rVV10_eV": null, "by_vibrations_at_a_fixed_lattice": {"slope_at_300_K_meV_per_K": -0.22, "zero_point_shift_meV": -29, "shift_at_300_K_meV": -76}, "valence_edge_at_a_fixed_lattice": {"at": "Γ", "slope_at_300_K_meV_per_K": 0.04, "zero_point_shift_meV": 8, "shift_at_300_K_meV": 17}, "conduction_edge_at_a_fixed_lattice": {"at": "a point near k = (0.2, 0.2, 0)", "slope_at_300_K_meV_per_K": -0.18, "zero_point_shift_meV": -21, "shift_at_300_K_meV": -59}, "frohlich_coupling": {"hole": 0.1, "electron": 0.064}, "frohlich_binding_meV": {"hole": 3, "electron": 2}, "frohlich_mass_m_e": {"hole": 1.4, "electron": 0.54}, "mean_electronic_permittivity": 15.5, "mean_static_permittivity": 16.6, "mean_polar_phonon_meV": 31, "mean_phonon_meV": 20, "rms_displacement_along_one_axis_pm": {"Mo": {"0 K": 3.4, "300 K": 7.6}, "Te": {"0 K": 3.5, "300 K": 8.2}}}, "measured": ["The measured band gap is 0.88 eV, an indirect gap, at 300 K, by optical transmission spectroscopy, on flakes of a single crystal, taken here to be of the form with space group P6_3/mmc (Gutiérrez Lezama et al., arXiv:1407.1219, 2014).", "A measured gap includes the effects of vibrations and of spin–orbit coupling, which usually narrow it, and an optical one is lower again by the exciton's binding. Where the gap is indirect, a value that isn't said to be direct or indirect may be the lowest direct gap.", "Measured: electronic permittivity 20.3 (2H, in the basal plane, infrared reflectivity).", "Measured: electronic permittivity 8.4 (2H, along c, 77 K, derived from reflectance at 1.6 um, liquid-nitrogen temperature).", "Measured: electronic permittivity 8.4 (2H, along c, from reflectance at 1.6 um, at liquid-nitrogen temperature).", "Measured: static permittivity 22.3 (2H, in the basal plane, infrared reflectivity)."], "structure": {"cell": {"a": 3.542, "c": 14.18}, "sites": [["Mo", "2c", "1/3", "2/3", 0.25], ["Te", "4f", "1/3", "2/3", 0.6234]], "relaxed_in": "r²SCAN+rVV10", "starting_structure": "a measured one from the Crystallography Open Database"}, "ground_state": {"method": "r²SCAN+rVV10", "program": "our DFT code", "energy_above_hull_meV_per_atom": 0, "band_gap_eV": 0.87, "band_gap_with_spin_orbit_eV": 0.85, "magnetic_order": "none"}, "notes_on_the_results": {"notes": ["The thermal expansion is left out, since in the learned potential PET-OMAD, which relaxes the structure in place of DFT, some modes change so steeply with strain that the approximation fails by 300 K, as it does near a soft mode or in a very anharmonic crystal.", "Taken at face value it gives a mean linear coefficient of 34.5 × 10⁻⁶/K.", "Without the expansion there are no totals, and the values at a fixed lattice aren't those of a real crystal.", "Halving that mesh moves the shifts at 0 and 300 K by 1 and 1 meV, and the slope by 0.01 meV/K.", "In VASP's runs for the vibrations, the gap between the wave vectors of the ground state's edges is 0.88 eV before any shift.", "The learned potential has no dispersion forces, which layers, chains and molecules need, and that may be why its expansion fails.", "The modes that slide and bend the layers are therefore rough, and so is the slope, which they feed."]}, "run_times": {"this_property": ["Our DFT code, r²SCAN single point (6 atoms, 243 k-points): 3 s on 4 vCPUs (AMD EPYC).", "Our DFT code, r²SCAN DFPT permittivity and Born charges with their ground state (6 atoms, 243 k-points, 400-point k-mesh for the field's response in a reduced basis): 2.0 min on 16 vCPUs (AMD EPYC).", "The learned potential PET-OMAD, relaxation, and quasi-harmonic phonons in supercells (6-atom unit cell): 69 s on 4 vCPUs (Intel Xeon).", "Our DFT code, r²SCAN+rVV10 single point with band energies, 3 runs (6 atoms, 243 k-points): from 4 s (bands at 3 k-points) to 7 s (bands at 14 k-points) on 4 vCPUs (AMD EPYC), summing to 17 s."]}}